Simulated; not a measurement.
{"formula": "Pb2O(SeO4)", "space_group": "C2/m", "property": "refractive index and optical absorption", "method": {"name": "r²SCAN by independent particles, moved to HSE06's gap, without excitons, local fields, phonons or spin–orbit coupling", "program": "dft", "known_error": "In our tests on 54 crystals with direct gaps over 1.2 eV, it missed the refractive index measured below the gap by 3% on average, while Abbe numbers were about a quarter too high, and absorption near the edge was often only half the measured."}, "notes": ["If p, d or f levels of Pb form a band edge, spin–orbit coupling mixes them, which can brighten a weak or forbidden transition, though not one that parity forbids, and can shrink the spread between polarisations.", "The onsets share the error of HSE06's gap. In our tests on 150 semiconductors to which it gave 1 to 4 eV, HSE06 missed the measured gap by 0.3 eV on average, and was up to about 1 eV too narrow in ionic ones.", "Coordinates of k are in the reciprocal axes of the conventional cell.", "The remaining notes are on the crystal's structure and ground state.", "The gap in r²SCAN is typically 20 to 30% too narrow, by our tests."], "caution": "Some of these results are doubtful; see the notes after them.", "structure": {"cell": {"a": 14.093, "b": 5.75, "c": 7.21, "beta": 114.62}, "sites": [["Pb", "4i", 0.0186, 0, 0.2633], ["Pb", "4i", 0.3579, 0, 0.8894], ["Se", "4i", 0.3325, 0, 0.3405], ["O", "4g", 0, 0.2465, 0], ["O", "4i", 0.2091, 0, 0.3058], ["O", "4i", 0.4092, 0, 0.5871], ["O", "8j", 0.1458, 0.2686, 0.7718]], "relaxed_in": "r²SCAN", "starting_structure": "a calculated one from the Open Quantum Materials Database"}, "values": {"refractive_index_at_long_wavelengths": 2.02, "electronic_permittivity": 4.08, "refractive_index_at_589_nm": 2.07, "refractive_index_at_589_nm_by_polarisation": {"at 46° from a": 2.04, "along b": 2.06, "at 21° from c": 2.12}, "birefringence_at_long_wavelengths": 0.065, "birefringence_at_589_nm": 0.072, "abbe_number": 27, "onset_of_direct_absorption_at_1_per_μm_eV": 4.09, "onset_above_band_gap_eV": 0.43, "onset_of_direct_absorption_at_10_per_μm_eV": 5.05, "direct_absorption_at_589_nm_per_μm": 0, "efficiency_of_an_ideal_solar_cell_0.5_μm_thick_by_direct_absorption_percent": 0.0}, "ground_state": {"method": "r²SCAN", "program": "dft", "energy_above_hull_meV_per_atom": 0, "magnetic_order": "none"}, "notes_on_the_results": {"notes": ["Every transition is moved up by 0.81 eV, which makes the least direct gap 4.02 eV, as in HSE06. The band gap in HSE06 is 3.67 eV, and without phonons nothing is absorbed between the two.", "The transition across r²SCAN's least direct gap, at the zone-boundary point k = (1, 0, −0.5), is weak: its Kane energy 2|p|²/m is 0.58 eV, as a mean over polarisations. The first transition at that point whose mean Kane energy is 1 eV or more lies 1.43 eV higher.", "Some polarisation reaches 1 per μm at 4.02 eV, and at 4.78 eV all of them do, a spread of 0.76 eV. The first polarisation lies nearly perpendicular to the bc plane and the last along b, 90° apart.", "Up to 11 eV, the mean ε₂, smoothed, has peaks of 6.6 at 6.9 eV, 4.6 at 8.9 eV and 4.0 at 9.6 eV.", "Spin–orbit coupling, which is left out, narrows the least direct gap by 0.09 eV, and may move the onsets by as much."]}, "run_times": {"this_property": ["HSE06 single point with band energies (16 atoms, 48 k-points, bands at 4 k-points): 39 s on 16 vCPUs (AMD EPYC).", "r²SCAN single point with independent-particle optics, 2 runs (16 atoms, 60 k-points): 19 s (1 k-point for the optics, 28 empty bands) and 4.8 min (55 empty bands) on 4 vCPUs (AMD EPYC).", "Together these used 31 vCPU-minutes."]}}